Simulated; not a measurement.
{"formula": "AgNb3O8", "space_group": "Ibam", "property": "surface energy and band edges", "of": {"face": "(0 1 1)", "termination": "O, with O at 0.10 Å and 2 O at 0.62 Å beneath it as cut"}, "method": {"name": "r²SCAN on a slab, with HSE06 for the band edges that are marked so", "program": "dft", "known_error": "In our tests on ten faces, ionisation energies were on average 0.4 eV off in HSE06 and 0.8 in r²SCAN, and up to 1.1 and 1.7 too low (MgO), and seven faces' affinities 0.3 and 0.4 eV off on average, and up to 0.9 and 1.2; the surface energy is untested."}, "notes": ["The cut breaks 12.9 Nb–O (1.95 to 2.37 Å) and 4.3 Ag–O (2.48 Å) bonds per nm², for the two new faces together.", "The slab is bare and stoichiometric. A learned potential (PET-OMat) chose its cut and starting positions, from which r²SCAN relaxed it, with its middle held. A reconstruction may have been missed.", "The remaining notes are on the crystal's structure and ground state.", "The measured crystal that matches it was made under high pressure, and may be only metastable at normal pressure.", "A real form can lie above another if it is made at high pressure or temperature. DFT can also misrank two forms, as r²SCAN puts rutile above anatase, and hcp Co above bcc.", "r²SCAN puts Cu's and Ag's filled d levels too high, so such a compound's gap is typically 0.8 to 1.5 eV too narrow, and can close."], "structure": {"cell": {"a": 7.396, "b": 10.359, "c": 7.048}, "sites": [["Ag", "4a", 0, 0, 0.25], ["Nb", "4b", 0.5, 0, 0.25], ["Nb", "8j", 0.2453, 0.2338, 0], ["O", "8j", 0.0124, 0.1684, 0], ["O", "8j", 0.1097, 0.5744, 0], ["O", "16k", 0.1924, 0.3581, 0.1994]], "relaxed_in": "r²SCAN", "starting_structure": "a measured one from the Crystallography Open Database", "slab": {"atoms": 72, "thickness_A": 17.5, "surface_cell": {"a": 7.28, "b": 7.28, "gamma": 118.9}}}, "values": {"surface_energy_J_per_m2": 0.9, "ionisation_energy_eV": 7.08, "electron_affinity_eV": 5.17, "ionisation_energy_hse06_eV": 7.98, "electron_affinity_hse06_eV": 4.94, "gap_at_face_eV": 1.9, "tensile_surface_stress_averaged_over_directions_N_per_m": 4.7, "outer_atoms_move_out_from_slab_middle_A": {"O": 0.04}}, "ground_state": {"method": "r²SCAN", "program": "dft", "energy_above_hull_meV_per_atom": 9, "magnetic_order": "none"}, "notes_on_the_results": {"notes": ["Another cut of this face gives 0.85 J/m².", "The remaining notes are on the crystal's structure and ground state.", "The crystal lies 9 meV per atom above another structure of this formula, one built by analogy with a form of AgTa₃O₈, in space group P2_1/c."]}, "run_times": {"this_property": ["The learned potential PET-OMat, first guess at the structure, which DFT may not use (24 atoms): 11 s on 4 vCPUs (AMD EPYC).", "The learned potential PET-OMat, screening and relaxations of candidate slabs, 4 runs: from 3.4 min (at most 128 atoms, 1 face) to 14 min (at most 128 atoms, 12 faces) on 16 vCPUs, summing to 28 min.", "r²SCAN relaxation in a fixed cell, 2 runs (48 atoms, 9 k-points, cell with vacuum): 55 s (7 steps) and 88 s (9 steps) on 4 vCPUs (Intel Xeon 6975P-C).", "r²SCAN relaxation in a fixed cell (72 atoms, 9 k-points, cell with vacuum, 9 steps): 5 s on one H100 GPU.", "r²SCAN single point, 6 runs: from 9 s (24 atoms, 45 k-points) to 65 s (48 atoms, 9 k-points, cell with vacuum) on 4 vCPUs, summing to 3.3 min.", "r²SCAN relaxation in a fixed cell, 5 runs (9 k-points, cell with vacuum): from 24 s (48 atoms, 8 steps) to 2.1 min (72 atoms, 16 steps) on 16 vCPUs (Intel Xeon), summing to 5.9 min.", "r²SCAN single point, 7 runs (cell with vacuum): from 14 s (48 atoms, 9 k-points) to 27 s (72 atoms, 9 k-points) on 16 vCPUs, summing to 2.1 min.", "r²SCAN single point, 3 runs (48 atoms, 4 k-points, cell with vacuum): 27 to 31 s each on 4 vCPUs (Intel Xeon), summing to 87 s.", "r²SCAN single point with band energies, 4 runs (9 k-points, cell with vacuum): from 24 s (72 atoms, bands at 20 k-points) to 78 s (96 atoms, bands at 20 k-points) on 16 vCPUs, summing to 2.5 min.", "r²SCAN single point with band energies, 2 runs (24 atoms, bands at 1 k-point): 11 s (3×3×3 k-mesh) and 14 s (45 k-points) on 4 vCPUs (Intel Xeon).", "HSE06 single point with band energies (24 atoms, 45 k-points, bands at 2 k-points): 27 s on 16 vCPUs (Intel Xeon).", "HSE06 single point, 4 runs (4 k-points, cell with vacuum): from 36 s (48 atoms) to 52 s (72 atoms) on 16 vCPUs, summing to 2.9 min.", "Together these used 12 vCPU-hours and 5 s of an H100.", "These runs were for 4 cuts of its faces together."]}}